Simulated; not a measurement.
{"formula": "Cs2AcNp2O7", "space_group": "I4/mmm", "property": "a calculation that gave no result", "of": {"calculation": "relaxation and ground state"}, "method": {"name": "r²SCAN", "program": "dft"}, "structure": {"left_out_as_possibly_compressed": true, "relaxed_in": null, "starting_structure": "a calculated one from the Alexandria database"}, "notes_on_the_results": {"notes": ["The electrons settled in another state when the bands were calculated."]}, "run_times": {"relaxation_and_ground_state": ["The learned potential PET-OMat, first guess at the structure, which DFT may not use (12 atoms): 9 s on 4 vCPUs (AMD EPYC).", "r²SCAN single point, 13 runs: from 16 s (12 atoms, 100 k-points, light settings) to 84 s (12 atoms, 64 k-points, spin-polarised, light settings) on 4 vCPUs (Intel Xeon), summing to 11 min.", "r²SCAN single point, 18 runs (spin-polarised): from 14 s (24 atoms, 100 k-points, light settings) to 5.5 min (24 atoms, 225 k-points) on 16 vCPUs, summing to 24 min.", "r²SCAN single point, 2 runs (24 atoms, 225 k-points, spin-polarised): 11 to 21 min each on 32 vCPUs (Intel Xeon).", "r²SCAN relaxation, 9 runs (spin-polarised): from 81 s (12 atoms, 200 k-points, 9 steps) to 91 min (24 atoms, 225 k-points, 16 steps) on 16 vCPUs, summing to 2.4 h.", "r²SCAN single point with band energies, 4 runs (24 atoms, 225 k-points, bands at 109 k-points, spin-polarised): 10 to 22 min each on 16 vCPUs (Intel Xeon), summing to 63 min.", "r²SCAN single point with band energies (24 atoms, 225 k-points, bands at 109 k-points, spin-polarised): 17 min on 32 vCPUs (Intel Xeon).", "Together these used 89 vCPU-hours."]}}